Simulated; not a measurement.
{"series": "P in place of C at the dislocations of 4H-SiC", "what_changes": "the dislocation", "about": "These values are gathered from the members' own records, and the series may have further members that aren't given here. A pair of members is compared in the methods that have both. The methods disagree on it if two put it in opposite orders, each by more than any stated margin, and it's otherwise too close to tell if one is within that margin. Signs are counted likewise. A percentage is null where the mean size is within the margin. Agreement between methods doesn't show that they're right.", "quantities": [{"quantity": "the binding energy at the best place found, with the Fermi level at mid-gap unless a note says otherwise, in eV (positive for attraction)", "methods_and_checks": ["Plane-wave PAW DFT, on periodic arrays of dislocations 1 to 4 nm apart. r²SCAN relaxed the structures, and the other methods are single points. This kind of calculation missed its small check against measurements. In Si, r²SCAN binds neutral O 44% and neutral B 90% more strongly than measured, and neutral Au 53% more weakly, though measurements average over sites. A weaker check of sites, mostly against images of nitride alloys, passed with 9 of 10: in eight cases in GaN, AlN and diamond (four from one experiment) r²SCAN puts the solute on the observed side of the core, as its size alone would, and in GaN it picks the dislocation that gathers more Al, but not the one that gathers more Mg. Binding energies in other hosts, and the charge levels, are unchecked."], "members": [{"member": "basal 30° Shockley partial (C core)", "note": "Its charge is +1 at the core and +1 in the perfect crystal.", "r²SCAN": 1.29, "HSE06": 1.29, "dielectric-dependent r²SCAN hybrid": 1.32}, {"member": "basal 30° Shockley partial (Si core)", "note": "Its charge is +1 at the core and +1 in the perfect crystal.", "r²SCAN": 0.99, "HSE06": 0.97, "dielectric-dependent r²SCAN hybrid": 1.01}, {"member": "basal 90° Shockley partial (C core; double period)", "note": "Its charge is +1 at the core and +1 in the perfect crystal.", "r²SCAN": 1.77, "HSE06": 1.79, "dielectric-dependent r²SCAN hybrid": 1.81}, {"member": "basal 90° Shockley partial (C core; single period)", "note": "Its charge is +1 at the core and +1 in the perfect crystal. Its record lists doubts.", "r²SCAN": 1.76, "HSE06": 1.74, "dielectric-dependent r²SCAN hybrid": 1.79}, {"member": "basal 90° Shockley partial (Si core; double period)", "note": "Its charge is +1 at the core and +1 in the perfect crystal.", "r²SCAN": 1.65, "HSE06": 1.62, "dielectric-dependent r²SCAN hybrid": 1.69}, {"member": "basal 90° Shockley partial (Si core; single period)", "note": "Its charge is +1 at the core and +1 in the perfect crystal.", "r²SCAN": 1.66, "HSE06": 1.63, "dielectric-dependent r²SCAN hybrid": 1.7}, {"member": "Frank partial of vacancy type (C core)", "note": "Its charge is 0 at the core and +1 in the perfect crystal. Its record lists doubts.", "r²SCAN": 2.74, "HSE06": 2.69, "dielectric-dependent r²SCAN hybrid": 2.95}, {"member": "Frank partial of vacancy type (Si core)", "note": "Its charge is +1 at the core and +1 in the perfect crystal.", "r²SCAN": 2.18, "HSE06": 2.17, "dielectric-dependent r²SCAN hybrid": 2.24}, {"member": "threading edge (a-type) dislocation", "note": "Its charge is 0 at the core and +1 in the perfect crystal. In r²SCAN the clean cell would itself take up charge at that Fermi level, so the neutral line isn't the true reference there. Its record lists other doubts.", "r²SCAN": 4.02, "HSE06": 3.81, "dielectric-dependent r²SCAN hybrid": 3.91}], "agreement": {"margin": 0.03, "all methods": {"on_each_member's_sign": {"agree": 9, "disagree": 0}, "on_each_pair's_order": {"agree": 34, "disagree": 0, "too_close_to_tell": 2}}, "HSE06 against r²SCAN": {"on_each_member's_sign": {"agree": 9, "disagree": 0}, "on_each_pair's_order": {"agree": 34, "disagree": 0, "too_close_to_tell": 2}, "mean_difference": -0.0389, "mean_absolute_difference_as_percent_of_the_mean_size": 2.2, "mean_absolute_difference_in_changes_between_members_as_percent_of_their_mean_size": 6.3}, "dielectric-dependent r²SCAN hybrid against r²SCAN": {"on_each_member's_sign": {"agree": 9, "disagree": 0}, "on_each_pair's_order": {"agree": 34, "disagree": 0, "too_close_to_tell": 2}, "mean_difference": 0.04, "mean_absolute_difference_as_percent_of_the_mean_size": 3.2, "mean_absolute_difference_in_changes_between_members_as_percent_of_their_mean_size": 8.1}}}]}